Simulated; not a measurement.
{"formula": "MnSn2Br6", "space_group": "C2/m", "property": "magnetocrystalline anisotropy and orbital moments", "method": {"name": "r²SCAN with spin–orbit coupling, in the projected form, by second variation", "program": "dft", "known_error": "On insulators with first-row d³ or high-spin d⁵ ions in our tests, it missed the measured anisotropy by up to 0.35 meV per magnetic atom. On eight of those in the DFT code, second variation missed by up to 0.13 meV, which was half of that crystal's measured value, and gave the wrong sign for one with a tiny anisotropy. r²SCAN has no unique form for spins that can tilt. On 60 random magnets with small cells, in the DFT code but with older PAW data and coarser k-meshes, the spin–orbit part in its multicollinear form, which we trust less, differed from the projected form's by a median of 21%, and had the other sign for 6. In the projected form, second variation came within 10% of self-consistent runs for 56 of the 58 of those that had both."}, "notes": ["These values belong to the calculated collinear order, which may well not be the real one, and another order would have others.", "The anisotropy is for 0 K, and includes the dipolar energy. We haven't tested the orbital moments against measurements.", "An element's sites are numbered as they come in the structure.", "The remaining notes are on the crystal's structure and ground state.", "In our tests on five chlorides and bromides, the gap in r²SCAN with a U was up to 1.5 eV too narrow.", "r²SCAN+U+rVV10 can choose the wrong magnetic order, or give one to a crystal that really has none."], "caution": "The crystal's structure or ground state is in some doubt; see the notes after the results.", "structure": {"cell": {"a": 14.825, "b": 4.095, "c": 8.746, "beta": 88.59}, "sites": [["Mn", "2a", 0, 0, 0], ["Sn", "4i", 0.3817, 0, 0.6286], ["Br", "4i", -0.0354, 0, 0.2959], ["Br", "4i", 0.2472, 0, 0.3183], ["Br", "4i", 0.3793, 0, 0.9526]], "relaxed_in": "r²SCAN+U+rVV10 (U = 1.7 eV on Mn)", "starting_structure": "a calculated one from the Alexandria database"}, "values": {"anisotropy_constant_MJ_per_m3": 0.012, "anisotropy_energy_meV_per_magnetic_atom": 0.02, "easy_axis": "b", "hard_axis": "[−0.10 0 1]", "direction_is_clear_of_the_known_error": false, "orbital_moments_μB": {"spins along b": {"Mn": 0.014}, "spins along [401]": {"Mn": 0.016}}}, "ground_state": {"method": "r²SCAN+U+rVV10", "program": "dft", "energy_above_hull_meV_per_atom": 12, "magnetic_order": "antiferromagnetic"}, "notes_on_the_results": {"notes": ["In the calculated order, spins are parallel out to 4.09 Å, and opposed in all of the Mn–Mn pairs at 7.69 Å and in none at 8.19 Å. The real crystal's pattern can be another.", "Spin–orbit coupling is added to the collinear state by second variation. In r²SCAN the spin moments within atomic spheres are Mn ±4.49, Br3 ±0.05 μB. This calculation leaves out the U, so its moments and gap differ from the ground state's. Without spin–orbit coupling, and on a rough k-mesh, the gap is about 2.8 eV.", "The easiest direction comes out as b. Spins along [401] cost 0.0199 meV per magnetic atom more, and along [−0.10 0 1], the hardest, 0.1808. The barrier between the first two is K = 0.0120 MJ/m³. K is less than semilocal functionals usually miss by in an insulator, so which direction is easier isn't settled.", "In meV per magnetic atom, the energy along [401] less that along b is made of −0.049 from spin–orbit coupling in second variation and +0.069 from the dipolar fields between the atoms (without a sample's shape). Half the change in each element's spin–orbit energy is Mn −0.030, Sn +0.004, Br −0.022. That splits what two elements cause together equally between them, and would add up to the first part if second order were exact.", "Orbital moments are means over a site's atoms, projected on orthogonalised (Löwdin) atomic orbitals, in second variation, and positive where parallel to the atom's spin.", "The dipolar part is summed over the spin density of the run without spin–orbit coupling. It leaves out each atom's field on itself, taking an atom to be all the points that lie nearest to it. With touching spheres as the atoms, it would be +0.067 meV per magnetic atom, in place of +0.069.", "In its projected form, r²SCAN sees the spin density only along the direction that is being tested, so a tilt of the spins away from that direction has no exchange field.", "The finest k-mesh has 192 points, with a smearing of 0.05 eV. The directions are compared by their free energies at that smearing. The PAW data and the cutoff, of 528 eV, are the defaults of the DFT code.", "The remaining notes are on the crystal's structure and ground state.", "The crystal's relaxation moved far from the starting structure."]}, "run_times": {"this_property": ["r²SCAN single point (18 atoms, 24 k-points, spin-polarised): 18 s on 8 vCPUs (Intel Xeon).", "NumPy and SciPy, dipolar sum over the spin density: 14 s on 8 vCPUs (Intel Xeon).", "r²SCAN single point with force-theorem magnetic anisotropy, continued from the converged state, 2 runs (18 atoms, 24 k-points, spin-polarised): 66 s and 3.2 min (192-point k-mesh for the non-self-consistent bands) on 8 vCPUs (Intel Xeon).", "Together these used 38 vCPU-minutes."]}}